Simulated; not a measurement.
{"formula": "LiO2", "space_group": "Pbca", "property": "electric field gradients and quadrupole couplings", "method": {"name": "r²SCAN", "program": "dft", "known_error": "In our tests on 74 crystals, none a known magnet or with a U, 83 quadrupole couplings lay typically 10% from the measured ones, but small ones can be far off, and in four salts with nearly degenerate d orbitals Fe's Mössbauer splittings were mostly 1.6 to 3 times too large."}, "notes": ["The gradients are for atoms at rest. Vzz is the tensor's principal value of largest size. A coupling is the size of eQVzz/h, for the isotope's tabulated quadrupole moment Q (Stone, IAEA, INDC(NDS)-0833, 2021).", "The gradients are those of the magnetic state, whose order, uneven filling of the orbitals or slight distortion can give a site a gradient or an asymmetry that the structure's symmetry forbids. Where it makes a site's atoms differ, the largest is given. An NQR line leaves out the hyperfine field of that order, which would split it.", "The remaining notes are on the crystal's structure and ground state.", "Where the moments lie on non-metals, the gap in r²SCAN can be far narrower than a hybrid functional's.", "r²SCAN can choose the wrong magnetic order, or give one to a crystal that really has none."], "caution": "Some of these results are doubtful; see the notes after them.", "structure": {"cell": {"a": 4.797, "b": 4.857, "c": 4.929}, "sites": [["Li", "4a", 0, 0, 0], ["O", "8c", 0.0882, 0.0932, 0.451]], "relaxed_in": "r²SCAN", "starting_structure": "a guess, made by putting other elements into another crystal's structure, and relaxing or resizing it with learned potentials"}, "values": {"sites": {"Li": {"Vzz_1e21_V_per_m2": 0.24, "asymmetry": 0.12, "Vzz_axis": "at 90° to its shortest bond (to O)", "isotope": "7Li", "quadrupole_coupling_size_MHz": 0.234, "highest_NQR_line_MHz": 0.118}, "O": {"Vzz_1e21_V_per_m2": -25.2, "asymmetry": 0.84, "isotope": "17O", "quadrupole_coupling_size_MHz": 15.6, "highest_NQR_line_MHz": 4.24}}}, "ground_state": {"method": "r²SCAN", "program": "dft", "energy_above_hull_meV_per_atom": 79, "magnetic_order": "antiferromagnetic", "kind_of_order_is_decided_in_this_method": false}, "notes_on_the_results": {"notes": ["Among the atoms of Li, Vzz lies along 4 different directions.", "Where the asymmetry is near 1, Vzz's sign and axis say little.", "The remaining notes are on the crystal's structure and ground state.", "The crystal's relaxation began in space group Pa-3 with 12 atoms in the primitive cell, and didn't keep that symmetry.", "Another structure of this formula, one from the Materials Project in space group Pnnm, lies 39 meV per atom below the crystal.", "The magnetic order is undecided, since the lowest states are too close to rank with confidence."]}, "run_times": {"this_property": ["r²SCAN single point with electric field gradients (12 atoms, 432 k-points, spin-polarised): 10 s on 16 vCPUs (AMD EPYC)."]}}